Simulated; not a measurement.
{"formula": "LaSiF7", "space_group": "P2_1/c", "property": "band gap", "method": {"name": "HSE06, without phonons or spin–orbit coupling, but for the values that name the coupling", "program": "dft"}, "caution": "The crystal's structure or ground state is in some doubt; see the notes after the results.", "structure": {"cell": {"a": 9.026, "b": 5.117, "c": 12.218, "beta": 120.07}, "sites": [["La", "4e", 0.1877, 0.2404, 0.2586], ["Si", "4e", 0.2824, 0.745, 0.0425], ["F", "4e", 0.0653, 0.7391, 0.9554], ["F", "4e", 0.052, 0.6788, 0.7208], ["F", "4e", 0.274, 0.5483, 0.1507], ["F", "4e", 0.274, 0.007, 0.1229], ["F", "4e", 0.2902, 0.0193, 0.4625], ["F", "4e", 0.2918, 0.5575, 0.4355], ["F", "4e", 0.5019, 0.2431, 0.3698]], "relaxed_in": "r²SCAN", "starting_structure": "a guess, made by putting other elements into a known structure and scaling its cell"}, "values": {"band_gap_eV": 9.89, "gap_type": "direct", "valence_top_at": "Γ", "conduction_bottom_at": "Γ", "least_direct_gap_eV": 9.89, "band_gap_with_spin_orbit_eV": 9.8}, "ground_state": {"method": "r²SCAN", "program": "dft", "energy_above_hull_meV_per_atom": 0, "band_gap_eV": 7.1, "magnetic_order": "none"}, "notes_on_the_results": {"notes": ["The gap with spin–orbit coupling is HSE06's, less the 0.09 eV that the coupling takes from the gap in r²SCAN on this structure.", "The remaining notes are on the crystal's structure and ground state.", "The crystal's relaxation moved far from the starting structure."], "on_the_method": {"known_error": "In our tests on 19 halides to which it gave over 6 eV, HSE06 was 2 eV narrower than the measured gap on average."}}, "run_times": {"this_property": ["HSE06 single point with band energies (36 atoms, 12 k-points, bands at 8 k-points): 28 s on 16 vCPUs (AMD EPYC).", "r²SCAN+SOC single point with band energies (36 atoms, 24 k-points, with a search for the band edges over many further k-points): 28 s on 16 vCPUs (AMD EPYC).", "Together these used 15 vCPU-minutes.", "Of these, the runs added for a study of the band edges with spin–orbit coupling (methods run: r²SCAN+SOC) used 7.5 vCPU-minutes.", "A calculation may also rest on runs that weren't added for it."]}}